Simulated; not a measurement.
{"formula": "Y2Co2Zn3", "space_group": "C2/m", "property": "magnetic moments under pressure", "method": {"name": "r²SCAN, from cells of slightly less and more volume with the shape and atoms relaxed, at 0 K", "program": "dft", "known_error": "In our tests of r²SCAN on three strongly magnetic metals, the net moment's fall with pressure was within 12% of the measured one in two of them, but three times too small in YFe₂, and in 29 crystals whose d ln m/d ln V was 1 or more, another meta-GGA found no magnetic order in half, and typically differed by a factor of two in the rest."}, "notes": ["The remaining notes are on the crystal's structure and ground state.", "r²SCAN puts the magnetic metals Cr, Fe and Co too low in energy beside many of their compounds, so one that has been made can seem unstable, most of all where that element is among its competing phases.", "r²SCAN can give a metal moments that are too large, or that the real one lacks, and can choose the wrong order."], "structure": {"cell": {"a": 9.697, "b": 4.326, "c": 6.117, "beta": 107.71}, "sites": [["Y", "4i", 0.3814, 0, 0.6531], ["Co", "4i", 0.0861, 0, 0.6724], ["Zn", "2a", 0, 0, 0], ["Zn", "4i", 0.286, 0, 0.1179]], "relaxed_in": "r²SCAN", "starting_structure": "a calculated one from the Alexandria database"}, "values": {"log_moment_slope_with_log_volume": 1.44, "hydrostatic_bulk_modulus_GPa": 88.4}, "ground_state": {"method": "r²SCAN", "program": "dft", "energy_above_hull_meV_per_atom": 122, "magnetic_order": "antiferromagnetic"}, "notes_on_the_results": {"notes": ["With 2% less and more volume (steps of 0.02 in ln V), and the shape and atoms relaxed, in the same magnetic order, the pressure changes by +1.84 and −1.69 GPa, which is a bulk modulus of 88.4 GPa. Each 1% of volume changes a by 0.41%, b by 0.33% and c by 0.27%, and the angles too.", "The integral of the spin density's size, which is 0.59 μB per atom, changes by −2.94% when squeezed and by +2.83% when stretched, so d ln m/d ln V is 1.44."]}, "run_times": {"this_property": ["r²SCAN relaxation in a fixed cell, 9 runs (14 atoms, 400 k-points, spin-polarised): from 43 s (2 steps) to 3.3 min (3 steps) on 16 vCPUs, summing to 13 min."]}}